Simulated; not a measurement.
{"formula": "Cs2RbCa2Cl7", "space_group": "I4/mmm", "property": "relaxed structure and formation energy", "method": {"name": "r²SCAN+rVV10", "program": "dft"}, "notes": ["A learned potential took the relaxation's first steps, and DFT finished it. No distortion of lower symmetry was looked for, except any that an order of spins or orbitals brings, so the crystal may be unstable against one.", "The hull is built from a list of measured and predicted phases of these elements, in the same method. Most of those were relaxed by a learned potential and then loosely by DFT, which in a few left the potential's cell as it was.", "A label such as Cl1 counts that element's sites, in the structure's order.", "The formation energy is relative to bcc Cs, bcc Rb, fcc Ca and Cl₂ molecules.", "Our list of phases has no other structure of this formula, so none was compared.", "The gap of a halide in r²SCAN+rVV10 is typically 25 to 35% too narrow, by our tests."], "values": {"formation_energy_eV_per_atom": -2.604, "energy_above_hull_meV_per_atom": 19, "cohesive_energy_eV_per_atom": 3.94, "band_gap_eV": 5.73, "gap_is_direct": false, "least_direct_gap_eV": 5.92, "density_g_per_cm3": 2.87, "volume_Å3_per_atom": 32.73, "magnetic_order": "none", "dimensions_of_bonding": 3, "is_polar": false, "nearest_neighbours_Å": {"Ca–Cl": 2.67, "Cs–Cl": 3.41, "Rb–Cl": 3.7}, "neighbours": {"Cs": "9 Cl (1 at 3.41, 4 at 3.63 and 4 at 3.79 Å)", "Rb": "12 Cl (8 at 3.70 and 4 at 3.77 Å) [RbCl₁₂ cuboctahedron]", "Ca": "6 Cl (4 at 2.67 and 2 at 2.69 Å) [CaCl₆ octahedron]", "Cl1": "2 Ca at 2.69 Å (180° apart) and 4 Rb at 3.77 Å", "Cl2": "1 Ca at 2.69 Å and 5 Cs (1 at 3.41 and 4 at 3.79 Å)", "Cl3": "2 Ca at 2.67 Å (175° apart), 2 Cs at 3.63 Å and 2 Rb at 3.70 Å"}, "lowest_mixture_of_other_formulas": [{"formula": "CsCaCl3", "space_group": "Pm-3m", "share_of_atoms": 0.833, "formation_energy_eV_per_atom": -2.691, "structure_is_from": "the Materials Project"}, {"formula": "RbCl", "space_group": "Pm-3m", "share_of_atoms": 0.167, "formation_energy_eV_per_atom": -2.282, "structure_is_from": "the Materials Project"}], "energy_above_that_mixture_meV_per_atom": 19}, "structure": {"cell": {"a": 5.331, "c": 27.637}, "sites": [["Cs", "4e", 0, 0, 0.1821], ["Rb", "2a", 0, 0, 0], ["Ca", "4e", 0, 0, 0.4027], ["Cl", "2b", 0, 0, 0.5], ["Cl", "4e", 0, 0, 0.3054], ["Cl", "8g", 0, 0.5, 0.0928]], "relaxed_in": "r²SCAN+rVV10", "before_relaxation": {"source": "a calculated one from the Alexandria database", "space_group": "I4/mmm", "cell": {"a": 5.438, "c": 28.154}, "sites": [["Cs", "4e", 0, 0, 0.1832], ["Rb", "2a", 0, 0, 0], ["Ca", "4e", 0, 0, 0.4025], ["Cl", "2b", 0, 0, 0.5], ["Cl", "4e", 0, 0, 0.3066], ["Cl", "8g", 0, 0.5, 0.0929]]}}, "notes_on_the_results": {"notes": ["Through its 6 Cl, Ca shares corners with 5 Ca (Ca–Cl–Ca 175 to 180°). That count leaves out Cs and Rb.", "The RbCl in the mixture lies 5 meV per atom below its usual form, which is in space group Fm-3m (COD 9009736).", "No moments survive from a start with parallel spins.", "The band gap is indirect, from the zone-boundary point k = (0.5, 0.5, 0) to Γ. The least direct gap lies at Γ. Here k is in the reciprocal axes of the conventional cell."], "on_the_method": {"known_error": "On compounds with a large volume per atom in our tests, it missed measured formation enthalpies by 0.06 eV per atom and volumes by 1.7% on average. Its competing phases and elements may have used any of our builds. Put on one zero, their energies agreed within 0.13 meV per atom in nine of ten, but about one magnetic run in fifty ended in another state."}}, "run_times": {"relaxation_and_ground_state": ["The learned potential PET-MAD, first guess at the structure, which DFT may not use (12 atoms): 11 s on 4 vCPUs (Intel Xeon).", "r²SCAN+rVV10 single point, 2 runs (12 atoms): 9 s (100 k-points) and 14 s (25 k-points, spin-polarised) on 4 vCPUs.", "r²SCAN+rVV10 relaxation (12 atoms, 25 k-points, 5 steps): 19 s on 4 vCPUs (Intel Xeon).", "r²SCAN+rVV10 single point with band energies (12 atoms, 25 k-points, bands at 30 k-points): 8 s on 16 vCPUs (Intel Xeon).", "r²SCAN+rVV10 single point with band energies (12 atoms, 25 k-points, bands at 7 k-points): 9 s on 4 vCPUs (Intel Xeon).", "Together these used 6.3 vCPU-minutes."]}}